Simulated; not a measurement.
{"material": "MoNi₃ on Ge(111)", "family": "metallic compounds on silicon and germanium", "design": {"semiconductor": "Ge", "face": "(111)", "contact": "MoNi3"}, "name": "MoNi₃ on Ge(111)", "semiconductor": "Ge", "semiconductor_face": "(111)", "contact": "MoNi3", "contact_structure": "relaxed from COD 1522820", "contact_space_group": "Pmmn", "spin": "none, so any magnetic order is left out", "terminating_element": null, "segregated_element": null, "method": "Periodic cells of alternating semiconductor and contact, each with two interfaces and its own orientation of the contact, which takes the strain. The learned potential PET-MAD chose each cell's endings and arrangement. Our DFT code then relaxed all but the semiconductor's middle in r²SCAN (PAW, 480 eV). A barrier joins r²SCAN's Fermi level to the bulk's HSE06 band edges through the electrostatic potential in that middle, with spin–orbit coupling in the valence edge. It and the interface energy are means of the cell's two interfaces. The interface energy is against the bulk semiconductor and the strained contact, whose strain energy is the learned potential's, at the chemical potentials given, which are in the middle of any range that is left free, and against the pure element for any added atoms. That with no reservoir has each cell at the potentials that favour it least, of those that the two crystals allow. A relaxation has settled once its forces are under 0.12 eV/Å and the next step promises under 0.03 eV, or once they are under 0.35 eV/Å and two steps have gained under 0.03 eV.", "check_against_measurements": {"summary": "This method failed its comparison with measurements on such contacts. Against published barriers of 12 compound contacts on Si and Ge, half of them sputtered nitrides and most with one reading, it was 0.30 eV off (root mean square). The difference between two contacts was 0.36 eV off, which is worse than the 0.26 eV of predicting none, and had the right sign in only 7 of 18 pairs that differ by 0.2 eV or more. Three of the nitrides, including the worst miss, had an amorphous layer at the interface, which the calculation lacks, but it fails without them too. SiGe and interface energies are unchecked. So these values are this method's, and aren't known to be a real contact's.", "properties": {}}, "known_limit": "In the comparison with measurements, six of the seven contacts on Ge whose electron barriers were calculated under 0.35 eV measure 0.49 to 0.60 eV. So a low calculated electron barrier on Ge, or a high one for holes, is probably not a real contact's.", "notes": ["every interface is clean and at 0 K; the search lets the outer 3 to 4 Å of each crystal mix, which for a reactive metal can take up most or all of the contact, as that may be only 11 Å thick", "the search is short and can miss the lowest arrangement, and the barriers have no image lowering or band bending", "the k-mesh is shifted to leave out the zone's centre, so states at a band's very edge aren't sampled; a negative barrier means that the Fermi level lies in the band, and its size is rough", "VASP supplied the band edges' small steps from the k-mesh to the true extrema, and the spin–orbit shift"], "caution": "Some of these results are doubtful; see the notes after them.", "electron_barrier_eV": 0.54, "hole_barrier_eV": 0.11, "hse06_band_gap_eV": 0.65, "interface_energy_J_per_m2": 0.37, "interface_energy_with_no_reservoir_J_per_m2": 0.43, "values_are": "means over the cells", "cells_without_a_result": 0, "barrier_standard_error_eV": 0.1, "barrier_standard_error_is": "from these cells' scatter", "chemical_potentials_against_the_elements_eV": {"Ge": 0.0, "Mo": -0.11, "Ni": -0.04}, "cells": [{"contact_face": "(011)", "contact_strains_percent": [4.5, -4.4], "area_angstrom2": 55.8, "formula": "Ge59Mo16Ni60", "electron_barrier_eV": 0.64, "hole_barrier_eV": 0.01, "interface_energy_J_per_m2": 0.33, "rough_electron_barriers_at_the_semiconductors_upper_and_lower_faces_from_the_field_in_its_middle_eV": [0.69, 0.59], "k_mesh": [4, 4, 1], "largest_force_eV_per_angstrom": 0.071, "relaxation_settled": true, "thickest_mixed_layer_angstrom": 2.8, "contact_atoms": 76, "contact_atoms_over_3.6_angstrom_from_the_semiconductors": 44, "structure_from_the_learned_potential": {"lattice_angstrom": [[8.027, 0.0, 0.0], [-4.013, 6.951, 0.0], [-0.601, 1.974, 39.171]], "species": ["Ni", "Ni", "Mo", "Mo", "Mo", "Mo", "Ni", "Ni", "Ni", "Ni", "Ni", "Ni", "Ni", "Ni", "Ni", "Ni", "Ni", "Ni", "Ge", "Ge", "Ge", "Ge", "Ge", "Ge", "Ge", "Ge", "Ge", "Ge", "Ge", "Ge", "Ge", "Ge", "Ge", "Ge", "Ge", "Ge", "Ge", "Ge", "Ge", "Ge", "Ge", "Ge", "Ge", "Ge", "Ge", "Ge", "Ge", "Ge", "Ge", "Ge", "Ge", "Ge", "Ge", "Ge", "Ge", "Ge", "Ge", "Ge", "Ge", "Ge", "Ge", "Ge", "Ge", "Ge", "Ge", "Ge", "Ge", "Ge", "Ge", "Ge", "Ni", "Ge", "Ge", "Ge", "Ge", "Ni", "Ge", "Ge", "Ni", "Ni", "Ni", "Ni", "Ni", "Ni", "Ni", "Ge", "Ni", "Ni", "Ni", "Mo", "Mo", "Mo", "Mo", "Ni", "Ni", "Ni", "Ni", "Ni", "Ni", "Ni", "Ni", "Ni", "Ni", "Ni", "Ni", "Mo", "Mo", "Mo", "Mo", "Ni", "Ni", "Ni", "Ni", "Ni", "Ni", "Ni", "Ni", "Ni", "Ni", "Ni", "Ni", "Mo", "Mo", "Mo", "Mo", "Ni", "Ni", "Ni", "Ni", "Ni", "Ni", "Ni", "Ni", "Ni", "Ni"], "cartesian_positions_angstrom": [[-1.718, 5.973, -14.735], [0.289, 2.497, -14.735], [0.619, 5.004, -14.572], [2.626, 1.528, -14.571], [4.177, 4.741, -13.893], [6.183, 1.266, -13.893], [-1.558, 3.748, -13.699], [0.448, 0.272, -13.699], [0.015, 6.973, -13.201], [2.022, 3.497, -13.201], [2.245, 5.943, -12.788], [4.252, 2.467, -12.788], [-0.141, 2.248, -12.195], [-2.148, 5.723, -12.195], [2.109, 1.23, -12.069], [0.102, 4.706, -12.069], [5.78, 1.033, -11.515], [3.774, 4.508, -11.515], [6.009, 3.48, -11.269], [4.002, 6.955, -11.269], [1.717, 3.32, -10.957], [-0.289, 6.796, -10.957], [-4.008, 6.953, -8.725], [-2.001, 3.478, -8.725], [0.016, 6.958, -8.542], [2.023, 3.482, -8.542], [4.055, 4.657, -7.806], [6.062, 1.181, -7.806], [1.989, 1.146, -7.779], [-0.017, 4.622, -7.779], [2.007, 1.158, -5.325], [0.0, 4.634, -5.325], [6.02, 1.158, -5.325], [4.013, 4.634, -5.325], [4.013, 2.317, -4.506], [2.007, 5.793, -4.506], [0.0, 2.317, -4.506], [-2.007, 5.793, -4.506], [4.013, 2.317, -2.048], [2.007, 5.793, -2.048], [0.0, 2.317, -2.048], [-2.007, 5.793, -2.048], [-2.007, 3.476, -1.229], [-4.013, 6.951, -1.229], [2.007, 3.476, -1.229], [0.0, 6.951, -1.229], [6.02, 3.476, 1.229], [4.013, 6.951, 1.229], [2.007, 3.476, 1.229], [0.0, 6.951, 1.229], [0.0, 4.634, 2.048], [2.007, 1.158, 2.048], [4.013, 4.634, 2.048], [6.02, 1.158, 2.048], [0.0, 4.634, 4.506], [2.007, 1.158, 4.506], [4.013, 4.634, 4.506], [6.02, 1.158, 4.506], [2.007, 5.793, 5.325], [4.013, 2.317, 5.325], [-2.007, 5.793, 5.325], [0.0, 2.317, 5.325], [-2.012, 5.793, 7.74], [0.055, 2.353, 7.793], [3.986, 2.322, 7.821], [1.995, 5.773, 7.822], [0.005, 0.018, 8.583], [-1.993, 3.476, 8.584], [-0.034, 6.935, 8.654], [2.029, 3.492, 8.746], [2.214, 3.604, 10.991], [-0.789, 6.508, 11.012], [-3.61, 6.809, 11.044], [-1.941, 3.899, 11.046], [0.306, 2.504, 11.588], [6.34, 1.359, 12.134], [4.021, 2.346, 12.15], [2.026, 5.803, 12.15], [4.174, 4.74, 12.169], [-0.111, 4.655, 12.525], [1.959, 1.079, 12.537], [4.253, 0.151, 13.059], [2.132, 3.564, 13.294], [3.855, 6.844, 13.589], [5.833, 3.416, 13.593], [-1.888, 5.877, 13.738], [0.072, 2.375, 13.931], [3.677, 2.118, 14.542], [1.65, 5.626, 14.544], [5.996, 1.162, 14.702], [3.906, 4.59, 14.761], [1.52, 0.925, 15.336], [-0.459, 4.356, 15.336], [-0.173, 6.869, 15.567], [1.833, 3.393, 15.634], [5.387, 3.124, 16.166], [3.377, 6.606, 16.166], [-2.365, 5.602, 16.371], [-0.371, 2.12, 16.409], [3.247, 1.885, 16.989], [1.234, 5.371, 16.99], [3.518, 4.366, 17.226], [5.52, 0.888, 17.189], [-0.982, 4.087, 17.809], [1.027, 0.607, 17.808], [1.333, 3.104, 18.033], [-0.663, 6.585, 18.002], [4.892, 2.837, 18.676], [2.881, 6.319, 18.676], [-2.816, 5.343, 18.846], [-0.811, 1.867, 18.855], [2.717, 1.585, 19.497], [0.709, 5.062, 19.497], [2.985, 4.057, 19.702], [4.989, 0.58, 19.695], [0.576, 0.35, 20.277], [-1.431, 3.825, 20.277], [0.838, 2.819, 20.507], [-1.169, 6.294, 20.494], [4.373, 2.541, 21.121], [2.366, 6.018, 21.121], [6.698, 1.566, 21.304], [4.695, 5.044, 21.299], [2.21, 1.292, 21.985], [0.203, 4.769, 21.985], [2.533, 3.797, 22.152], [4.538, 0.321, 22.15], [0.045, 0.043, 22.784], [-1.962, 3.519, 22.784], [0.302, 2.508, 23.02], [-1.704, 5.984, 23.019], [1.934, 5.768, 23.555], [3.94, 2.292, 23.555], [6.195, 1.277, 23.813], [4.189, 4.753, 23.811]]}, "structure_relaxed_in_r2scan": {"lattice_angstrom": [[8.027, 0.0, 0.0], [-4.013, 6.951, 0.0], [-0.571, 1.994, 39.128]], "species": ["Ni", "Ni", "Mo", "Mo", "Mo", "Mo", "Ni", "Ni", "Ni", "Ni", "Ni", "Ni", "Ni", "Ni", "Ni", "Ni", "Ni", "Ni", "Ge", "Ge", "Ge", "Ge", "Ge", "Ge", "Ge", "Ge", "Ge", "Ge", "Ge", "Ge", "Ge", "Ge", "Ge", "Ge", "Ge", "Ge", "Ge", "Ge", "Ge", "Ge", "Ge", "Ge", "Ge", "Ge", "Ge", "Ge", "Ge", "Ge", "Ge", "Ge", "Ge", "Ge", "Ge", "Ge", "Ge", "Ge", "Ge", "Ge", "Ge", "Ge", "Ge", "Ge", "Ge", "Ge", "Ge", "Ge", "Ge", "Ge", "Ge", "Ge", "Ni", "Ge", "Ge", "Ge", "Ge", "Ni", "Ge", "Ge", "Ni", "Ni", "Ni", "Ni", "Ni", "Ni", "Ni", "Ge", "Ni", "Ni", "Ni", "Mo", "Mo", "Mo", "Mo", "Ni", "Ni", "Ni", "Ni", "Ni", "Ni", "Ni", "Ni", "Ni", "Ni", "Ni", "Ni", "Mo", "Mo", "Mo", "Mo", "Ni", "Ni", "Ni", "Ni", "Ni", "Ni", "Ni", "Ni", "Ni", "Ni", "Ni", "Ni", "Mo", "Mo", "Mo", "Mo", "Ni", "Ni", "Ni", "Ni", "Ni", "Ni", "Ni", "Ni", "Ni", "Ni"], "cartesian_positions_angstrom": [[-1.723, 5.964, -14.709], [0.285, 2.488, -14.71], [0.607, 4.987, -14.544], [2.615, 1.512, -14.543], [4.154, 4.73, -13.872], [6.161, 1.256, -13.872], [-1.565, 3.739, -13.699], [0.441, 0.262, -13.698], [0.004, 6.958, -13.185], [2.01, 3.482, -13.186], [2.217, 5.921, -12.789], [4.224, 2.445, -12.789], [-0.171, 2.223, -12.187], [-2.178, 5.697, -12.187], [2.092, 1.208, -12.063], [0.086, 4.685, -12.063], [5.772, 1.009, -11.509], [3.764, 4.485, -11.509], [5.999, 3.462, -11.224], [3.993, 6.938, -11.224], [1.689, 3.293, -10.945], [-0.318, 6.77, -10.945], [-3.98, 6.968, -8.702], [-1.973, 3.493, -8.702], [0.045, 6.98, -8.539], [2.052, 3.504, -8.539], [4.079, 4.672, -7.808], [6.085, 1.197, -7.808], [2.011, 1.168, -7.786], [0.005, 4.643, -7.786], [2.007, 1.158, -5.325], [0.0, 4.634, -5.325], [6.02, 1.158, -5.325], [4.013, 4.634, -5.325], [4.013, 2.317, -4.506], [2.007, 5.793, -4.506], [0.0, 2.317, -4.506], [-2.007, 5.793, -4.506], [4.013, 2.317, -2.048], [2.007, 5.793, -2.048], [0.0, 2.317, -2.048], [-2.007, 5.793, -2.048], [-2.007, 3.476, -1.229], [-4.013, 6.951, -1.229], [2.007, 3.476, -1.229], [0.0, 6.951, -1.229], [6.02, 3.476, 1.229], [4.013, 6.951, 1.229], [2.007, 3.476, 1.229], [0.0, 6.951, 1.229], [0.0, 4.634, 2.048], [2.007, 1.158, 2.048], [4.013, 4.634, 2.048], [6.02, 1.158, 2.048], [0.0, 4.634, 4.506], [2.007, 1.158, 4.506], [4.013, 4.634, 4.506], [6.02, 1.158, 4.506], [2.007, 5.793, 5.325], [4.013, 2.317, 5.325], [-2.007, 5.793, 5.325], [0.0, 2.317, 5.325], [-2.028, 5.773, 7.752], [0.043, 2.343, 7.805], [3.962, 2.317, 7.828], [1.984, 5.77, 7.826], [-0.01, 0.007, 8.583], [-2.019, 3.456, 8.585], [-0.05, 6.933, 8.645], [2.008, 3.494, 8.735], [2.188, 3.601, 10.992], [-0.783, 6.524, 11.014], [-3.656, 6.789, 11.051], [-1.984, 3.873, 11.053], [0.286, 2.492, 11.553], [6.337, 1.34, 12.131], [3.983, 2.328, 12.172], [1.999, 5.776, 12.161], [4.109, 4.697, 12.135], [-0.156, 4.66, 12.479], [1.942, 1.041, 12.494], [4.262, 0.143, 13.071], [2.113, 3.553, 13.299], [3.892, 6.83, 13.542], [5.842, 3.444, 13.546], [-1.877, 5.878, 13.762], [0.052, 2.362, 13.902], [3.697, 2.114, 14.569], [1.665, 5.64, 14.574], [6.01, 1.166, 14.709], [3.901, 4.581, 14.747], [1.53, 0.948, 15.32], [-0.433, 4.345, 15.31], [-0.184, 6.86, 15.574], [1.836, 3.392, 15.637], [5.406, 3.134, 16.14], [3.398, 6.608, 16.142], [-2.327, 5.622, 16.346], [-0.34, 2.132, 16.387], [3.261, 1.888, 16.992], [1.242, 5.372, 16.998], [3.532, 4.374, 17.221], [5.536, 0.897, 17.187], [-0.957, 4.099, 17.797], [1.053, 0.617, 17.799], [1.347, 3.107, 18.04], [-0.652, 6.59, 18.017], [4.903, 2.844, 18.662], [2.89, 6.327, 18.662], [-2.812, 5.344, 18.823], [-0.81, 1.87, 18.83], [2.733, 1.592, 19.487], [0.721, 5.069, 19.485], [3.004, 4.069, 19.696], [5.012, 0.595, 19.693], [0.585, 0.358, 20.257], [-1.422, 3.834, 20.257], [0.853, 2.833, 20.516], [-1.157, 6.308, 20.506], [4.389, 2.553, 21.115], [2.383, 6.029, 21.113], [6.71, 1.58, 21.291], [4.707, 5.058, 21.288], [2.215, 1.303, 21.977], [0.206, 4.78, 21.976], [2.533, 3.802, 22.137], [4.539, 0.325, 22.134], [0.048, 0.049, 22.757], [-1.959, 3.525, 22.756], [0.296, 2.512, 23.011], [-1.711, 5.987, 23.011], [1.933, 5.768, 23.537], [3.94, 2.29, 23.539], [6.206, 1.286, 23.797], [4.198, 4.762, 23.795]]}}, {"contact_face": "(011)", "contact_strains_percent": [4.5, -4.4], "area_angstrom2": 55.8, "formula": "Ge60Mo16Ni58", "electron_barrier_eV": 0.43, "hole_barrier_eV": 0.22, "interface_energy_J_per_m2": 0.41, "rough_electron_barriers_at_the_semiconductors_upper_and_lower_faces_from_the_field_in_its_middle_eV": [0.51, 0.36], "k_mesh": [4, 4, 1], "largest_force_eV_per_angstrom": 0.06, "relaxation_settled": true, "thickest_mixed_layer_angstrom": 0.1, "contact_atoms": 74, "contact_atoms_over_3.6_angstrom_from_the_semiconductors": 48, "structure_from_the_learned_potential": {"lattice_angstrom": [[8.027, 0.0, 0.0], [-4.013, 6.951, 0.0], [-2.013, 0.661, 39.018]], "species": ["Ni", "Ni", "Mo", "Mo", "Mo", "Mo", "Ni", "Ni", "Ni", "Ni", "Ni", "Ni", "Ni", "Ni", "Ni", "Ni", "Ge", "Ge", "Ge", "Ge", "Ge", "Ge", "Ge", "Ge", "Ge", "Ge", "Ge", "Ge", "Ge", "Ge", "Ge", "Ge", "Ge", "Ge", "Ge", "Ge", "Ge", "Ge", "Ge", "Ge", "Ge", "Ge", "Ge", "Ge", "Ge", "Ge", "Ge", "Ge", "Ge", "Ge", "Ge", "Ge", "Ge", "Ge", "Ge", "Ge", "Ge", "Ge", "Ge", "Ge", "Ge", "Ge", "Ge", "Ge", "Ge", "Ge", "Ge", "Ge", "Ge", "Ge", "Ge", "Ge", "Ge", "Ge", "Ni", "Ni", "Ge", "Ge", "Ni", "Ni", "Ni", "Ni", "Ni", "Ni", "Ni", "Ni", "Ni", "Ni", "Mo", "Mo", "Mo", "Mo", "Ni", "Ni", "Ni", "Ni", "Ni", "Ni", "Ni", "Ni", "Ni", "Ni", "Ni", "Ni", "Mo", "Mo", "Mo", "Mo", "Ni", "Ni", "Ni", "Ni", "Ni", "Ni", "Ni", "Ni", "Ni", "Ni", "Ni", "Ni", "Mo", "Mo", "Mo", "Mo", "Ni", "Ni", "Ni", "Ni", "Ni", "Ni", "Ni", "Ni", "Ni", "Ni"], "cartesian_positions_angstrom": [[0.002, 5.231, -14.845], [4.016, 5.231, -14.844], [-2.004, 6.76, -14.648], [2.009, 6.761, -14.648], [4.015, 2.779, -14.118], [0.002, 2.779, -14.118], [2.009, 4.246, -13.802], [-2.004, 4.246, -13.802], [4.015, 0.272, -13.239], [0.002, 0.272, -13.238], [2.009, 1.759, -12.932], [6.022, 1.76, -12.931], [0.004, 4.652, -12.332], [4.016, 4.65, -12.33], [2.01, 6.173, -12.126], [-2.004, 6.173, -12.126], [4.014, 2.15, -11.564], [0.002, 2.15, -11.564], [-2.0, 3.953, -11.223], [2.012, 3.954, -11.222], [0.004, 6.611, -10.929], [4.018, 6.609, -10.929], [-2.002, 3.515, -8.709], [2.011, 3.516, -8.708], [4.02, 6.921, -8.516], [0.006, 6.922, -8.516], [6.026, 1.197, -7.809], [2.012, 1.197, -7.809], [4.018, 4.599, -7.773], [0.004, 4.599, -7.773], [2.007, 1.158, -5.325], [0.0, 4.634, -5.325], [6.02, 1.158, -5.325], [4.013, 4.634, -5.325], [4.013, 2.317, -4.506], [2.007, 5.793, -4.506], [0.0, 2.317, -4.506], [-2.007, 5.793, -4.506], [4.013, 2.317, -2.048], [2.007, 5.793, -2.048], [0.0, 2.317, -2.048], [-2.007, 5.793, -2.048], [-2.007, 3.476, -1.229], [-4.013, 6.951, -1.229], [2.007, 3.476, -1.229], [0.0, 6.951, -1.229], [6.02, 3.476, 1.229], [4.013, 6.951, 1.229], [2.007, 3.476, 1.229], [0.0, 6.951, 1.229], [0.0, 4.634, 2.048], [2.007, 1.158, 2.048], [4.013, 4.634, 2.048], [6.02, 1.158, 2.048], [0.0, 4.634, 4.506], [2.007, 1.158, 4.506], [4.013, 4.634, 4.506], [6.02, 1.158, 4.506], [2.007, 5.793, 5.325], [4.013, 2.317, 5.325], [-2.007, 5.793, 5.325], [0.0, 2.317, 5.325], [2.003, 5.842, 7.738], [-2.008, 5.842, 7.738], [-0.003, 2.301, 7.859], [4.011, 2.296, 7.859], [-2.012, 3.547, 8.572], [2.005, 3.546, 8.572], [4.01, 6.887, 8.695], [-0.003, 6.882, 8.705], [2.017, 4.164, 10.976], [-2.016, 4.164, 10.976], [4.012, 6.031, 11.104], [-0.001, 6.004, 11.115], [-0.001, 3.256, 11.956], [4.012, 3.23, 11.964], [2.007, 1.682, 11.986], [6.019, 1.682, 11.986], [-2.012, 6.193, 12.378], [2.006, 6.193, 12.378], [-0.002, 0.749, 12.82], [4.012, 0.738, 12.825], [2.005, 3.756, 13.403], [-2.009, 3.756, 13.403], [4.01, 5.236, 13.599], [-0.004, 5.239, 13.604], [6.017, 1.186, 14.298], [2.003, 1.186, 14.298], [-0.002, 2.729, 14.442], [4.011, 2.726, 14.446], [-2.011, 5.675, 15.044], [2.003, 5.675, 15.044], [-0.004, 0.233, 15.293], [4.01, 0.232, 15.296], [6.016, 3.173, 15.91], [2.003, 3.173, 15.91], [4.009, 4.647, 16.104], [-0.004, 4.648, 16.105], [6.017, 0.684, 16.718], [2.003, 0.684, 16.718], [4.009, 2.162, 16.917], [-0.005, 2.162, 16.915], [-2.011, 5.095, 17.522], [2.003, 5.095, 17.522], [-0.003, 6.609, 17.737], [4.01, 6.61, 17.736], [6.015, 2.591, 18.403], [2.002, 2.591, 18.403], [4.009, 4.126, 18.558], [-0.004, 4.126, 18.558], [6.016, 0.087, 19.219], [2.003, 0.087, 19.219], [4.009, 1.55, 19.427], [-0.004, 1.55, 19.426], [2.003, 4.572, 19.983], [-2.01, 4.572, 19.983], [-0.005, 6.028, 20.224], [4.008, 6.028, 20.223], [6.016, 1.992, 20.854], [2.002, 1.992, 20.854], [-0.004, 3.53, 21.006], [4.01, 3.531, 21.006], [2.002, 6.453, 21.707], [-2.012, 6.453, 21.707], [4.009, 1.024, 21.888], [-0.004, 1.024, 21.887], [2.002, 3.965, 22.466], [-2.011, 3.965, 22.466], [-0.004, 5.421, 22.758], [4.009, 5.421, 22.758], [2.002, 1.478, 23.306], [6.016, 1.478, 23.307], [-0.005, 2.952, 23.505], [4.008, 2.952, 23.505]]}, "structure_relaxed_in_r2scan": {"lattice_angstrom": [[8.027, 0.0, 0.0], [-4.013, 6.951, 0.0], [-2.012, 0.651, 38.964]], "species": ["Ni", "Ni", "Mo", "Mo", "Mo", "Mo", "Ni", "Ni", "Ni", "Ni", "Ni", "Ni", "Ni", "Ni", "Ni", "Ni", "Ge", "Ge", "Ge", "Ge", "Ge", "Ge", "Ge", "Ge", "Ge", "Ge", "Ge", "Ge", "Ge", "Ge", "Ge", "Ge", "Ge", "Ge", "Ge", "Ge", "Ge", "Ge", "Ge", "Ge", "Ge", "Ge", "Ge", "Ge", "Ge", "Ge", "Ge", "Ge", "Ge", "Ge", "Ge", "Ge", "Ge", "Ge", "Ge", "Ge", "Ge", "Ge", "Ge", "Ge", "Ge", "Ge", "Ge", "Ge", "Ge", "Ge", "Ge", "Ge", "Ge", "Ge", "Ge", "Ge", "Ge", "Ge", "Ni", "Ni", "Ge", "Ge", "Ni", "Ni", "Ni", "Ni", "Ni", "Ni", "Ni", "Ni", "Ni", "Ni", "Mo", "Mo", "Mo", "Mo", "Ni", "Ni", "Ni", "Ni", "Ni", "Ni", "Ni", "Ni", "Ni", "Ni", "Ni", "Ni", "Mo", "Mo", "Mo", "Mo", "Ni", "Ni", "Ni", "Ni", "Ni", "Ni", "Ni", "Ni", "Ni", "Ni", "Ni", "Ni", "Mo", "Mo", "Mo", "Mo", "Ni", "Ni", "Ni", "Ni", "Ni", "Ni", "Ni", "Ni", "Ni", "Ni"], "cartesian_positions_angstrom": [[-0.0, 5.263, -14.798], [4.013, 5.263, -14.798], [-2.001, 6.767, -14.616], [2.012, 6.768, -14.616], [4.02, 2.77, -14.109], [0.007, 2.771, -14.109], [2.01, 4.236, -13.789], [-2.004, 4.236, -13.789], [4.02, 0.297, -13.208], [0.007, 0.297, -13.208], [2.009, 1.792, -12.881], [6.023, 1.792, -12.881], [-0.001, 4.631, -12.32], [4.013, 4.631, -12.32], [2.012, 6.176, -12.106], [-2.001, 6.176, -12.106], [4.019, 2.145, -11.501], [0.005, 2.145, -11.501], [-2.007, 3.94, -11.226], [2.006, 3.94, -11.226], [0.012, 6.578, -10.919], [4.025, 6.578, -10.919], [-2.013, 3.499, -8.71], [2.001, 3.499, -8.71], [4.014, 6.928, -8.513], [0.001, 6.929, -8.513], [6.018, 1.191, -7.813], [2.004, 1.191, -7.813], [4.005, 4.599, -7.781], [-0.009, 4.599, -7.781], [2.007, 1.158, -5.325], [0.0, 4.634, -5.325], [6.02, 1.158, -5.325], [4.013, 4.634, -5.325], [4.013, 2.317, -4.506], [2.007, 5.793, -4.506], [0.0, 2.317, -4.506], [-2.007, 5.793, -4.506], [4.013, 2.317, -2.048], [2.007, 5.793, -2.048], [0.0, 2.317, -2.048], [-2.007, 5.793, -2.048], [-2.007, 3.476, -1.229], [-4.013, 6.951, -1.229], [2.007, 3.476, -1.229], [0.0, 6.951, -1.229], [6.02, 3.476, 1.229], [4.013, 6.951, 1.229], [2.007, 3.476, 1.229], [0.0, 6.951, 1.229], [0.0, 4.634, 2.048], [2.007, 1.158, 2.048], [4.013, 4.634, 2.048], [6.02, 1.158, 2.048], [0.0, 4.634, 4.506], [2.007, 1.158, 4.506], [4.013, 4.634, 4.506], [6.02, 1.158, 4.506], [2.007, 5.793, 5.325], [4.013, 2.317, 5.325], [-2.007, 5.793, 5.325], [0.0, 2.317, 5.325], [2.008, 5.831, 7.744], [-2.004, 5.831, 7.744], [-0.001, 2.311, 7.865], [4.012, 2.305, 7.866], [-2.014, 3.538, 8.601], [2.003, 3.538, 8.601], [4.014, 6.91, 8.658], [0.001, 6.904, 8.667], [2.006, 4.213, 11.006], [-2.028, 4.213, 11.006], [4.007, 6.157, 11.061], [-0.006, 6.131, 11.071], [-0.011, 3.19, 11.932], [4.002, 3.168, 11.936], [2.008, 1.653, 11.995], [6.021, 1.653, 11.995], [-2.011, 6.174, 12.37], [2.008, 6.173, 12.369], [0.002, 0.747, 12.861], [4.015, 0.739, 12.864], [2.001, 3.757, 13.376], [-2.015, 3.757, 13.376], [4.009, 5.213, 13.573], [-0.004, 5.214, 13.573], [6.014, 1.2, 14.337], [2.0, 1.2, 14.337], [-0.008, 2.743, 14.441], [4.006, 2.739, 14.444], [-2.013, 5.675, 15.034], [2.002, 5.675, 15.035], [-0.009, 0.213, 15.299], [4.005, 0.212, 15.3], [6.012, 3.186, 15.903], [1.999, 3.186, 15.903], [4.007, 4.666, 16.092], [-0.006, 4.667, 16.091], [6.011, 0.688, 16.715], [1.998, 0.688, 16.715], [4.009, 2.163, 16.913], [-0.004, 2.163, 16.912], [-2.014, 5.104, 17.517], [1.999, 5.104, 17.517], [-0.011, 6.612, 17.737], [4.003, 6.612, 17.736], [6.02, 2.59, 18.391], [2.006, 2.59, 18.391], [4.01, 4.12, 18.537], [-0.003, 4.12, 18.536], [6.015, 0.086, 19.206], [2.001, 0.086, 19.206], [4.012, 1.557, 19.416], [-0.001, 1.557, 19.416], [2.001, 4.565, 19.966], [-2.013, 4.565, 19.966], [-0.001, 6.032, 20.225], [4.013, 6.032, 20.224], [6.017, 2.004, 20.848], [2.003, 2.004, 20.848], [-0.004, 3.534, 20.991], [4.009, 3.534, 20.991], [2.007, 6.443, 21.694], [-2.006, 6.443, 21.694], [4.013, 1.008, 21.868], [-0.001, 1.008, 21.868], [2.006, 3.952, 22.44], [-2.008, 3.952, 22.44], [0.001, 5.415, 22.737], [4.015, 5.415, 22.737], [2.009, 1.451, 23.291], [6.022, 1.451, 23.291], [0.002, 2.942, 23.475], [4.015, 2.942, 23.475]]}}], "notes_on_the_results": {"notes": ["at hole barriers under 0.02 eV the Fermi level is inside r²SCAN's own valence band, whose holes may hold the barrier up", "in 1 of its 2 cells the two crystals have mixed, so the interface isn't abrupt: the barrier there is that of the mixed layer found, and not of the contact's own crystal and face, and the interface energy includes the heat of that reaction, as far as this thin cell and short search let it go", "the search could add or remove atoms at the chemical potentials given, as if from a reservoir, and the interface energy includes what that gained; had the two crystals been their only source, with pure elements left over, the same cells would give 0.43 J/m², or less if those elements reacted in turn"]}, "run_times": ["structure search with the learned potential PET-MAD, 3 runs (134 to 216 atoms): 524 to 1,606 s each on 16 vCPUs (AMD EPYC, Intel Xeon).", "r²SCAN relaxation in our DFT code, 2 runs (134 to 135 atoms): 157 to 170 s each on 16 vCPUs (AMD EPYC, Intel Xeon).", "r²SCAN single point in our DFT code (135 atoms): 1,036 s on 16 vCPUs (AMD EPYC).", "r²SCAN single point in our DFT code (134 atoms): 278 s on 16 vCPUs (AMD EPYC)."]}